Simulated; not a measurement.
{"formula": "Hf6NbIr5", "space_group": "Cmmm", "property": "orbital make-up of the electronic states", "method": {"name": "r²SCAN, with Löwdin's projections of the states", "program": "our DFT code", "known_error": "In our tests on 61 crystals, our DFT code and VASP agreed within 0.05 eV on a centre and 1 point on a share nine times in ten, but another choice of orbitals often changes a share by 10 to 60% of itself, and typically moves a centre by 0.1 eV, or by 0.3 for an early metal's d and 0.7 for a metal's p."}, "notes": ["Our DFT code projects the states on free atoms' orbitals, made orthogonal by Löwdin's method, and our own script averages over energy, so counts and shares are approximate.", "A shell's centre is the mean energy of the middle 80% of its filled states, over all its element's atoms, and its marks are the means around their 10% and 90% points. Its count includes its share of the bonds, so a formally empty shell has one too.", "Energies are from the Fermi level, and states are counted down to −12 eV, or −17 for Hf 5d and Nb 4d. A shell may have gaps between its marks, so its centre is a mean and needn't be a level. Weight in a distant band can pull a mark far out, and the centre too.", "Densities of states are of both spins, and are converged to about 5%, except beside narrow peaks and in dips. Those at the Fermi level are averaged over about 0.1 eV, so beside a steep edge they take in its tail.", "The rest of the states lies in shells that aren't named, such as most elements' outer s, or in no orbital, as between the atoms. Most metals' empty p shells aren't projected on, so their neighbours' counts and shares take in part of that weight.", "These states are calculated without spin–orbit coupling, which would split Hf 5d and Ir 5d."], "structure": {"cell": {"a": 4.583, "b": 13.775, "c": 6.678}, "sites": [["Hf", "4k", 0, 0, 0.251], ["Hf", "8n", 0, 0.3328, 0.2498], ["Nb", "2b", 0.5, 0, 0], ["Ir", "2c", 0.5, 0, 0.5], ["Ir", "4i", 0, 0.1689, 0], ["Ir", "4j", 0, 0.1678, 0.5]], "relaxed_in": "r²SCAN", "starting_structure": "a calculated one from the Alexandria database"}, "values": {"filled_shells": {"Hf 5d": {"electrons_per_atom": 2.9, "centre_eV": -3.23, "lower_mark_eV": -5.5, "upper_mark_eV": -0.8}, "Nb 4d": {"electrons_per_atom": 4.7, "centre_eV": -1.51, "lower_mark_eV": -4.4, "upper_mark_eV": -0.5}, "Ir 5d": {"electrons_per_atom": 7.9, "centre_eV": -3.58, "lower_mark_eV": -5.1, "upper_mark_eV": -1.8}}, "states_at_the_fermi_level_per_eV_per_atom": 0.5, "mean_states_per_eV_per_atom_in_ranges_from_the_fermi_level": {"−1.5 to 0 eV": 0.63, "−0.3 to 0 eV": 0.48, "0 to 0.3 eV": 0.5, "0 to 1.5 eV": 0.8}, "shares_at_the_fermi_level_percent": {"Ir 5d": 42, "Hf 5d": 33, "Nb 4d": 8, "the rest": 16}, "states_at_the_fermi_level_per_eV_per_atom_of_its_element": {"Hf 5d": 0.33, "Nb 4d": 0.47, "Ir 5d": 0.51}}, "ground_state": {"method": "r²SCAN", "program": "our DFT code", "energy_above_hull_meV_per_atom": 43, "magnetic_order": "none"}, "notes_on_the_results": {"notes": ["Within 1.5 eV of the Fermi level the density of states, per eV and atom and averaged over about 0.1 eV, is highest (1.18) at the upper end of that range. Within 1.5 eV of the Fermi level it is lowest (0.39) at −0.30 eV."]}, "run_times": {"this_property": ["Our DFT code, r²SCAN single point with density of states (12 atoms, 384 k-points, 2,250-point k-mesh for the density of states): 93 s on 16 vCPUs (Intel Xeon)."]}}